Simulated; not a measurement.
{"formula": "LaMoN3", "space_group": "R3c", "property": "surface energy and band edges", "of": {"face": "(0 0 0 1)", "terminations": ["La, with 3 N at 0.32 Å beneath it as cut", "Mo, with 3 N at 0.81 Å beneath it as cut"]}, "method": {"name": "r²SCAN on a slab", "program": "dft"}, "notes": ["The cut breaks 21.4 La–N (2.63 to 3.14 Å) and 10.7 Mo–N (2.27 Å) bonds per nm², for the two new faces together.", "The slab's two sides differ, so its energy and stress are their means, and any pair of numbers is in the order of the terminations.", "The slab is bare and stoichiometric. A learned potential (PET-OMat) chose its cut.", "The remaining notes are on the crystal's structure and ground state.", "The gap in r²SCAN is typically 20 to 30% too narrow, by our tests."], "caution": "Some of these results are doubtful; see the notes after them.", "structure": {"cell": {"a": 5.694, "c": 14.031}, "sites": [["La", "6a", 0, 0, 0], ["Mo", "6a", 0, 0, 0.247], ["N", "18b", 0.1147, 0.335, 0.3561]], "relaxed_in": "r²SCAN", "starting_structure": "a calculated one from the Materials Project", "slab": {"atoms": 50, "thickness_A": 23.4, "surface_cell": {"a": 5.69, "b": 5.69, "gamma": 120.0}}}, "values": {"mean_surface_energy_J_per_m2": null, "ionisation_energy_eV": null, "electron_affinity_eV": null}, "ground_state": {"method": "r²SCAN", "program": "dft", "energy_above_hull_meV_per_atom": 0, "magnetic_order": "none"}, "notes_on_the_results": {"notes": ["As cut, the slab has an electric field inside, from a polar cut or from charge that passes between its sides, and it wasn't relaxed. Another termination of this face needn't have one. Such a field tilts a slab's levels, and makes its energy depend on its thickness. So its figures are unreliable, and none is given as a value."], "on_the_method": {"known_error": "None applies, since it gives no value."}}, "run_times": {"this_property": ["The learned potential PET-OMat, first guess at the structure, which DFT may not use (10 atoms): 9 s on 4 vCPUs (AMD EPYC).", "The learned potential PET-OMat, screening and relaxations of candidate slabs, 4 runs (at most 128 atoms): from 91 s (1 face) to 9.2 min (13 faces) on 16 vCPUs, summing to 14 min.", "r²SCAN relaxation in a fixed cell, 5 runs (cell with vacuum): from 28 s (40 atoms, 6 k-points, 7 steps) to 9.7 min (100 atoms, 28 k-points, 11 steps) on 16 vCPUs (AMD EPYC), summing to 15 min.", "r²SCAN single point, 20 runs: from 13 s (50 atoms, 16 k-points, cell with vacuum) to 6.8 min (100 atoms, 60 k-points, cell with vacuum) on 16 vCPUs, summing to 41 min.", "r²SCAN single point, 7 runs: from 12 s (10 atoms, 96 k-points) to 39 s (20 atoms, 72 k-points) on 4 vCPUs (AMD EPYC), summing to 2.6 min.", "r²SCAN single point with band energies (60 atoms, 12 k-points, bands at 29 k-points, cell with vacuum): 86 s on 16 vCPUs (AMD EPYC).", "r²SCAN single point with band energies, 2 runs (10 atoms, bands at 1 k-point): 8 s (4×4×4 k-mesh) and 9 s (5×5×5 k-mesh) on 4 vCPUs (AMD EPYC).", "HSE06 single point with band energies (10 atoms, 5×5×5 k-mesh, bands at 5 k-points): 29 s on 16 vCPUs (AMD EPYC).", "HSE06 single point, 2 runs (cell with vacuum): 68 s (40 atoms, 6 k-points) and 4.4 min (60 atoms, 12 k-points) on 16 vCPUs (AMD EPYC).", "Together these used 21 vCPU-hours.", "These runs were for 6 cuts of its faces together."]}}